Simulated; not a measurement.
{"formula": "Ta3SiN", "space_group": "Cmcm", "property": "Bader charges", "method": {"name": "r²SCAN, with Bader's analysis of the density", "program": "our DFT code", "known_error": "In our tests on over 100 crystals, our DFT code's and VASP's mean charges of an element differed by 0.01 e in the median, and by about 0.3 e at most, in perchlorates, where our DFT code's match a calculation with all the electrons."}, "notes": ["Sites are numbered by element in the order of the structure's list, and are given only where an element's atoms differ by 0.05 e or more.", "A Bader charge is not an oxidation state: in a salt it's usually smaller, and in an alloy it also counts how the atoms share the space.", "Our own script averages the atoms' charges, and gives any maximum of the density on a bond between two like atoms of a non-metal or metalloid to those atoms.", "Electrons between the atoms, as in an electride, count as an atom's unless the density has a maximum there.", "The values leave out spin–orbit coupling."], "values": {"mean_charges_e": {"Ta": 1.09, "Si": -1.42, "N": -1.83}, "charges_of_unlike_sites_e": {"Ta1": 1.17, "Ta2": 1.05}, "mean_basin_volumes_Å3": {"Ta": 14.1, "Si": 16.9, "N": 10.0}}, "structure": {"cell": {"a": 3.314, "b": 10.337, "c": 8.103}, "sites": [["Ta", "4c", 0, 0.0583, 0.25], ["Ta", "8f", 0, 0.3612, 0.051], ["Si", "4c", 0, 0.7467, 0.25], ["N", "4a", 0, 0, 0]], "relaxed_in": "r²SCAN", "starting_structure": "a calculated one from the Alexandria database"}, "ground_state": {"method": "r²SCAN", "program": "our DFT code", "energy_above_hull_meV_per_atom": 84, "magnetic_order": "none"}, "run_times": {"this_property": ["Our DFT code, r²SCAN single point with Bader charges (10 atoms, 600 k-points): 52 s on 4 vCPUs (AMD EPYC)."]}}